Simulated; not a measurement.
{"formula": "RbAg5Cl8", "space_group": "P-1", "property": "band gap", "method": {"name": "HSE06, without phonons or spin–orbit coupling", "program": "dft", "known_error": "We have no test on such magnets, and in our tests on 44 magnetic insulators of 3d metals HSE06 missed the measured gap by 0.7 eV on average."}, "notes": ["HSE06's band edges were sought on its k-mesh, at points where the ground state's bands lie at or near their edges, and where its own levels pointed to a narrower gap. So a place that symmetry doesn't fix is usually taken from those bands, and is only rough.", "Coordinates of k are in the reciprocal axes of the conventional cell.", "The remaining notes are on the crystal's structure and ground state.", "r²SCAN+rVV10 can choose the wrong magnetic order, or give one to a crystal that really has none."], "structure": {"cell": {"a": 4.042, "b": 8.962, "c": 9.667, "alpha": 75.17, "beta": 78.6, "gamma": 86.34}, "sites": [["Rb", "1a", 0, 0, 0], ["Ag", "1e", 0.5, 0.5, 0], ["Ag", "2i", 0.0915, 0.4614, 0.6862], ["Ag", "2i", 0.21, 0.8382, 0.5889], ["Cl", "2i", 0.1298, 0.6736, 0.8457], ["Cl", "2i", 0.2849, -0.0047, 0.3253], ["Cl", "2i", 0.2956, 0.3398, 0.4715], ["Cl", "2i", 0.4638, 0.6948, 0.1508]], "relaxed_in": "r²SCAN+rVV10", "starting_structure": "a calculated one from the Alexandria database"}, "values": {"band_gap_eV": 0.51, "gap_type": "indirect", "valence_top_at": "zone-boundary point k = (0, 0.5, 0)", "conduction_bottom_at": "near k = (0.33, −0.13, 0.19)", "least_direct_gap_eV": 0.57, "least_direct_gap_at": "zone-boundary point k = (0, 0.5, 0)", "sizes_of_the_largest_moments_within_atomic_spheres_μB": {"Ag": 0.28, "Cl": 0.12}}, "ground_state": {"method": "r²SCAN+rVV10", "program": "dft", "energy_above_hull_meV_per_atom": 40, "band_gap_eV": 0.09, "magnetic_order": "antiferromagnetic"}, "run_times": {"this_property": ["HSE06 single point with band energies, 2 runs (14 atoms, 20 k-points, spin-polarised): 95 s (bands at 7 k-points) and 2.8 min (bands at 13 k-points) on 16 vCPUs (Intel Xeon).", "PBEsol+U single point (14 atoms, 12 k-points, spin-polarised): 20 s on 4 vCPUs (Intel Xeon).", "HSE06 single point (14 atoms, 20 k-points, spin-polarised): 51 s on 16 vCPUs (Intel Xeon).", "Together these used 85 vCPU-minutes."]}}